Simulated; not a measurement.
{"formula": "Ba4SrAu2", "space_group": "Ima2", "property": "plasma frequency and Fermi velocity", "method": {"name": "r²SCAN", "program": "The DFT code and BoltzTraP2 26.3.1", "known_error": "In our tests on 28 metals, its plasma frequencies missed the measured ones by 13% in the median and were mostly too high, most of all in the magnets Fe and FeSn, at 1.7 and 2.6 times the measured."}, "notes": ["BoltzTraP2 interpolated the bands from 408 irreducible k-points. The sums over the Fermi surface are at 300 K, without spin–orbit coupling. The plasma frequency is Drude's, unscreened. All electrons are taken to have one mean free path λ, which isn't calculated. Correlations that make electrons heavier are left out.", "These are the figures of the magnetic order that is given, and can change much with that order.", "The remaining notes are on the crystal's structure and ground state.", "r²SCAN can give a metal moments that are too large, or that the real one lacks, and can choose the wrong order."], "structure": {"cell": {"a": 8.807, "b": 20.243, "c": 7.651}, "sites": [["Ba", "4b", 0.25, 0.0042, 0.0174], ["Ba", "4b", 0.25, 0.113, 0.5], ["Ba", "8c", 0.0105, 0.6922, 0.5235], ["Sr", "4b", 0.25, 0.5965, 1], ["Au", "4a", 0, 0, 0.3311], ["Au", "4b", 0.25, 0.2455, 0.7658]], "relaxed_in": "r²SCAN", "starting_structure": "a calculated one from the Alexandria database"}, "values": {"plasma_frequency_eV": 1.29, "rms_fermi_velocity_1e5_m_per_s": 1.91, "resistivity_times_mean_free_path_1e-16_ohm_m2": 62.0, "lowest_plasma_frequency_eV": 1.26, "highest_plasma_frequency_eV": 1.31, "resistivity_times_mean_free_path_along_best_axis_1e-16_ohm_m2": 60.1, "resistivity_times_mean_free_path_along_worst_axis_1e-16_ohm_m2": 64.8, "spin_polarisation_of_current_percent": -15}, "ground_state": {"method": "r²SCAN", "program": "dft", "energy_above_hull_meV_per_atom": 58, "magnetic_order": "ferromagnetic", "kind_of_order_is_decided_in_this_method": false}, "notes_on_the_results": {"notes": ["The plasma frequency is 1.31 eV along b, 1.30 along c and 1.26 along a, with a root mean square of 1.29.", "The resistivity times λ is 60.1 × 10⁻¹⁶ Ω m² along c, 61.2 along b and 64.8 along a, with a harmonic mean of 62.0.", "The mean plasma frequency is 0.84 eV for the majority spin and 0.98 eV for the minority spin, which add in squares. In these sums the two spins have 0.48 and 0.38 states per eV and atom, with root-mean-square velocities of 1.66 and 2.17 × 10⁵ m/s. With one relaxation time, the current's spin polarisation is 15%, in favour of the minority spin."]}, "run_times": {"this_property": ["r²SCAN single point with band energies, 7 runs (14 atoms, 144 k-points, spin-polarised): from 3.4 min (bands at 26 k-points) to 9.3 min (bands at 320 k-points) on 16 vCPUs (Intel Xeon), summing to 42 min.", "BoltzTraP2, band interpolation and Boltzmann transport, 4 runs (14 atoms): from 3 s (17 bands, 152 irreducible k-points) to 4 s (18 bands, 408 irreducible k-points) on 4 vCPUs, summing to 15 s.", "Together these used 11 vCPU-hours."]}}